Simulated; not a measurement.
{"formula": "Y6ZnGe2S14", "space_group": "P3", "property": "surface energy and band edges", "of": {"face": "(2 0 -2 1)", "terminations": ["S, with S at 0.11 Å, half a plane of S at 0.30 Å and S at 0.46 Å beneath it as cut", "half a plane of S, with S at 0.33 Å beneath it as cut"]}, "method": {"name": "r²SCAN on a slab", "program": "dft"}, "notes": ["The cut isn't flat, but goes round some atoms.", "The cut breaks 12.7 Y–S (2.70 to 3.43 Å) and 0.7 Ge–S (2.22 Å) bonds per nm², besides 1.4 Y–S (3.50 Å) contacts, for the two new faces together.", "The slab's two sides differ, so its energy and stress are their means, and any pair of numbers is in the order of the terminations.", "The slab is bare and stoichiometric. A learned potential (PET-OMat) chose its cut.", "The remaining notes are on the crystal's structure and ground state.", "The gap in r²SCAN is typically 20 to 30% too narrow, by our tests."], "caution": "Some of these results are doubtful; see the notes after them.", "structure": {"cell": {"a": 9.746, "c": 5.917}, "sites": [["Y", "3d", 0.1428, 0.3592, 0], ["Y", "3d", 0.3591, 0.2178, 0.5086], ["Zn", "1a", 0, 0, 0.2921], ["Ge", "1b", "1/3", "2/3", 0.4222], ["Ge", "1c", "2/3", "1/3", 0.9335], ["S", "1b", "1/3", "2/3", 0.7943], ["S", "1c", "2/3", "1/3", 0.3043], ["S", "3d", 0.1015, 0.251, 0.5592], ["S", "3d", 0.0963, 0.5727, 0.2647], ["S", "3d", 0.2483, 0.1457, 0.0785], ["S", "3d", 0.5227, 0.0965, 0.7744]], "relaxed_in": "r²SCAN", "starting_structure": "a calculated one from the Materials Project", "slab": {"atoms": 115, "thickness_A": 17.2, "surface_cell": {"a": 9.75, "b": 15.33, "gamma": 71.5}}}, "values": {"mean_surface_energy_J_per_m2": null, "ionisation_energy_eV": null, "electron_affinity_eV": null}, "ground_state": {"method": "r²SCAN", "program": "dft", "energy_above_hull_meV_per_atom": 11, "magnetic_order": "none"}, "notes_on_the_results": {"notes": ["As cut, the slab has an electric field inside, from a polar cut or from charge that passes between its sides, and it wasn't relaxed. Another termination of this face needn't have one. Such a field tilts a slab's levels, and makes its energy depend on its thickness. So its figures are unreliable, and none is given as a value."], "on_the_method": {"known_error": "None applies, since it gives no value."}}, "run_times": {"this_property": ["The learned potential PET-OMat, first guess at the structure, which DFT may not use (23 atoms): 9 s on 4 vCPUs (Intel Xeon).", "The learned potential PET-OMat, screening and relaxations of candidate slabs, 5 runs (at most 128 atoms): from 72 s (1 face) to 6.0 min (13 faces) on 16 vCPUs (AMD EPYC), summing to 13 min.", "r²SCAN single point, 30 runs: from 7 s (46 atoms, 18 k-points) to 14 min (138 atoms, 30 k-points, cell with vacuum) on 16 vCPUs (AMD EPYC), summing to 77 min.", "r²SCAN single point, 5 runs (23 atoms): from 18 s (36 k-points) to 38 s (42 k-points) on 4 vCPUs, summing to 2.2 min.", "r²SCAN relaxation in a fixed cell, 4 runs (cell with vacuum): from 33 s (46 atoms, 6 k-points, 7 steps) to 2.7 min (138 atoms, 4 k-points, 7 steps) on 16 vCPUs (AMD EPYC), summing to 5.5 min.", "r²SCAN single point with band energies, 2 runs (cell with vacuum): 1.9 min (69 atoms, 12 k-points, bands at 22 k-points) and 4.8 min (138 atoms, 6 k-points, bands at 14 k-points) on 16 vCPUs (AMD EPYC).", "r²SCAN single point with band energies, 2 runs (23 atoms, bands at 1 k-point): 12 s (18 k-points) and 13 s (24 k-points) on 4 vCPUs (AMD EPYC).", "HSE06 single point with band energies (23 atoms, 24 k-points, bands at 3 k-points): 77 s on 16 vCPUs (AMD EPYC).", "HSE06 single point, 2 runs (cell with vacuum): 1.7 min (46 atoms, 6 k-points) and 4.0 min (92 atoms, 4 k-points) on 16 vCPUs (AMD EPYC).", "Together these used 30 vCPU-hours.", "These runs were for 9 cuts of its faces together."]}}